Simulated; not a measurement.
{"formula": "Li4Y3InS8", "space_group": "R-3m", "property": "refractive index and optical absorption", "method": {"name": "r²SCAN by independent particles, moved to HSE06's gap, without excitons, local fields, phonons or spin–orbit coupling", "program": "dft", "known_error": "In our tests on 54 crystals with direct gaps over 1.2 eV, it missed the refractive index measured below the gap by 3% on average, while Abbe numbers were about a quarter too high, and absorption near the edge was often only half the measured."}, "notes": ["The onsets share the error of HSE06's gap. In our tests on 150 semiconductors to which it gave 1 to 4 eV, HSE06 missed the measured gap by 0.3 eV on average, and was up to about 1 eV too narrow in ionic ones.", "The remaining notes are on the crystal's structure and ground state.", "The gap in r²SCAN is typically 20 to 30% too narrow, by our tests."], "values": {"refractive_index_at_long_wavelengths": 2.37, "electronic_permittivity": 5.64, "refractive_index_at_589_nm": 2.54, "refractive_index_at_589_nm_by_polarisation": {"across c": 2.58, "along c": 2.47}, "birefringence_at_long_wavelengths": 0.088, "birefringence_at_589_nm": 0.109, "abbe_number": null, "onset_of_direct_absorption_at_1_per_μm_eV": 2.28, "onset_above_band_gap_eV": 0.15, "onset_of_direct_absorption_at_10_per_μm_eV": 3.63, "direct_absorption_at_589_nm_per_μm": 0, "efficiency_of_an_ideal_solar_cell_0.5_μm_thick_by_direct_absorption_percent": 14.1}, "structure": {"cell": {"a": 7.731, "c": 18.578}, "sites": [["Li", "3a", 0, 0, 0], ["Li", "9e", 0.5, 0, 0], ["Y", "9d", 0.5, 0, 0.5], ["In", "3b", 0, 0, 0.5], ["S", "6c", 0, 0, 0.2498], ["S", "18h", 0.1628, 0.8372, 0.5831]], "relaxed_in": "r²SCAN", "starting_structure": "a calculated one from the Alexandria database"}, "ground_state": {"method": "r²SCAN", "program": "dft", "energy_above_hull_meV_per_atom": 28, "magnetic_order": "none"}, "notes_on_the_results": {"notes": ["Every transition is moved up by 0.49 eV, which makes the least direct gap 2.14 eV, as in HSE06. That is also its band gap, to within 0.02 eV. The calculated cell is nearly 4 copies of a smaller one, whose bands it folds together, so the least direct gap here may be an indirect gap of that smaller cell.", "The transition across r²SCAN's least direct gap, at Γ in this cell's folded zone, is weak: its Kane energy 2|p|²/m is 0.41 eV, as a mean over polarisations (0.00 across c and 1.2 along c). The first transition at that point whose mean Kane energy is 1 eV or more lies 1.44 eV higher.", "The polarisations' onsets lie close together: their spread, from where one reaches 1 per μm to where all do, is 0.05 eV.", "Up to 9 eV, the mean ε₂, smoothed by 0.1 eV, has peaks of 6.1 at 4.4 eV and 11 at 6.9 eV.", "The mean index rises by 0.1063 from 656 to 486 nm, for an Abbe number of 14.5, which doesn't count, since the crystal absorbs at or near those wavelengths.", "Sunlight (AM1.5G) offers 12.0 mA/cm² above the band gap of 2.13 eV, of which a film 500 nm thick on a mirror, with no reflection at its front, absorbs 8.4. With only the radiative loss of a perfect absorber with that gap, a film's efficiency would be 14.1%."]}, "run_times": {"this_property": ["HSE06 single point with band energies (16 atoms, 3×3×3 k-mesh, bands at 4 k-points): 22 s on 16 vCPUs (Intel Xeon).", "r²SCAN single point with independent-particle optics (16 atoms, 4×4×4 k-mesh, 130 bands, k·p interpolation between the k-points): 61 s on 4 vCPUs (Intel Xeon).", "r²SCAN single point with independent-particle optics (16 atoms, 4×4×4 k-mesh, 1 k-point for the optics, 41 empty bands): 22 s on 4 vCPUs (Intel Xeon).", "Together these used 11 vCPU-minutes."]}}